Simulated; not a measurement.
{"series": "Core levels of the products of the adsorption of the hydrides of Si, P, S and Cl on bare Pd(111)", "what_changes": "the element", "about": "These values are gathered from the members' own records, and the series may have further members that aren't given here. A pair of members is compared in the methods that have both. The methods disagree on it if two put it in opposite orders, each by more than any stated margin, and it's otherwise too close to tell if one is within that margin. Signs are counted likewise. A percentage is null where the mean size is within the margin. Agreement between methods doesn't show that they're right.", "quantities": [{"quantity": "shift of the named atom's line from the free molecule's, in eV", "methods_and_checks": ["Plane-wave PAW DFT in VASP 6.6.1, as the difference of total energies with and without a core hole, corrected on a surface for the hole's periodic images. Each functional takes the same structure, which r²SCAN+rVV10 in our DFT code relaxed, mostly from a learned potential's proposal. Each element's binding energies are tied to one measured line, so the functionals' agreement on their size shows little, and it's their changes between members that test them. The runs have a frozen core, and on our test molecules r²SCAN's 2p shifts of Al, Si, P and S were on average 6 to 7% larger than all-electron PySCF's, by up to 0.6 eV, and some metals' were off by as large a share or more. A small shift whose initial- and final-state parts nearly cancel can be off by a larger one. A member with unlike atoms of an element gives the sort that its note names. Unless the quantity names an element, that atom can be of another element from one member to the next, as the one that binds comes first. Outside metals each face has its own zero, its vacuum level, so a change of binding energy between faces includes that of their potentials, and spectra wouldn't show it as it stands. Members can differ in their site and coverage, and their own records have the known errors."], "members": [{"member": "SiH4", "note": "2p3/2 of Si in SiH, bonded to H, and to 3 Pd of the surface; counted from free SiH4's Si bonded to 4 H; its sort is unchecked against measurements", "r²SCAN": -2.37, "RPBE": -2.51, "PBEsol": -2.11}, {"member": "HCl", "note": "2p3/2 of Cl, bonded to 3 Pd of the surface; counted from free HCl's Cl bonded to H", "r²SCAN": -4.17, "RPBE": -4.28, "PBEsol": -3.91}], "agreement": {"margin": 0.1, "all methods": {"on_each_member's_sign": {"agree": 2, "disagree": 0}, "on_each_pair's_order": {"agree": 1, "disagree": 0}}, "RPBE against r²SCAN": {"on_each_member's_sign": {"agree": 2, "disagree": 0}, "on_each_pair's_order": {"agree": 1, "disagree": 0}, "mean_difference": -0.125, "mean_absolute_difference_as_percent_of_the_mean_size": 3.8, "mean_absolute_difference_in_changes_between_members_as_percent_of_their_mean_size": 1.7}, "PBEsol against r²SCAN": {"on_each_member's_sign": {"agree": 2, "disagree": 0}, "on_each_pair's_order": {"agree": 1, "disagree": 0}, "mean_difference": 0.26, "mean_absolute_difference_as_percent_of_the_mean_size": 8.0, "mean_absolute_difference_in_changes_between_members_as_percent_of_their_mean_size": 0.0}}}, {"quantity": "shift from the substrate's own line, of a surface atom that the species has changed, in eV", "methods_and_checks": ["Plane-wave PAW DFT in VASP 6.6.1, as the difference of total energies with and without a core hole, corrected on a surface for the hole's periodic images. Each functional takes the same structure, which r²SCAN+rVV10 in our DFT code relaxed, mostly from a learned potential's proposal. Each element's binding energies are tied to one measured line, so the functionals' agreement on their size shows little, and it's their changes between members that test them. The runs have a frozen core, and on our test molecules r²SCAN's 2p shifts of Al, Si, P and S were on average 6 to 7% larger than all-electron PySCF's, by up to 0.6 eV, and some metals' were off by as large a share or more. A small shift whose initial- and final-state parts nearly cancel can be off by a larger one. A member with unlike atoms of an element gives the sort that its note names. Unless the quantity names an element, that atom can be of another element from one member to the next, as the one that binds comes first. Outside metals each face has its own zero, its vacuum level, so a change of binding energy between faces includes that of their potentials, and spectra wouldn't show it as it stands. Members can differ in their site and coverage, and their own records have the known errors."], "members": [{"member": "SiH4", "note": "3d5/2 of surface Pd bonded to 9 Pd, and to Si of the species; its sort is unchecked against measurements", "r²SCAN": 0.85, "RPBE": 0.75, "PBEsol": 0.69}, {"member": "HCl", "note": "3d5/2 of surface Pd bonded to 9 Pd, and to Cl of the species", "r²SCAN": -0.05, "RPBE": -0.07, "PBEsol": -0.07}], "agreement": {"margin": 0.1, "all methods": {"on_each_member's_sign": {"agree": 1, "disagree": 0, "too_close_to_tell": 1}, "on_each_pair's_order": {"agree": 1, "disagree": 0}}, "RPBE against r²SCAN": {"on_each_member's_sign": {"agree": 1, "disagree": 0, "too_close_to_tell": 1}, "on_each_pair's_order": {"agree": 1, "disagree": 0}, "mean_difference": -0.06, "mean_absolute_difference_as_percent_of_the_mean_size": 13.3, "mean_absolute_difference_in_changes_between_members_as_percent_of_their_mean_size": 8.9}, "PBEsol against r²SCAN": {"on_each_member's_sign": {"agree": 1, "disagree": 0, "too_close_to_tell": 1}, "on_each_pair's_order": {"agree": 1, "disagree": 0}, "mean_difference": -0.09, "mean_absolute_difference_as_percent_of_the_mean_size": 20.0, "mean_absolute_difference_in_changes_between_members_as_percent_of_their_mean_size": 15.6}}}]}